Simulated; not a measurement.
{"property": "formation energy and charge levels of a defect in a 2D semiconductor or insulator", "host": "monolayer PtSe₂ (1T)", "formula": "PtSe2", "defect": "Au on a site of Pt beside an adatom of H", "symbol": "Au_Pt–H_ad", "series": ["Atoms on a site of Pt, beside an adatom of H, in monolayer PtSe₂, with what is put in changing", "Monolayers with Au on the site of a cation beside H as an adatom, with the host changing"], "method": "Plane-wave PAW DFT in our DFT code, on a free-standing monolayer that repeats only in its plane, with no symmetry and no vibrations. r²SCAN+rVV10 made 112 rough relaxations in a cell of 36 sites at one k-point, from different sites, remade bonds, random moves and net spins, and from the lowest neutral shapes among 120 relaxations in a learned potential. The search had no starts from the learned potential PET-MAD. In 3,051 other cases its starts gave a neutral form over 0.1 eV (4% of a typical gap) below the other first starts' in 1.0%, and such a form of another defect in 2.4%. That test covered only neutral states. r²SCAN+rVV10 relaxed the lowest few at each charge in the main cell of 75 sites at Γ, and HSE06, which has no dispersion here, relaxed the lowest few of those, and each charge's shape at the next. r²SCAN+rVV10 also tried HSE06's lowest. rev-vdW-DF2 relaxed only r²SCAN+rVV10's lowest, or failing that HSE06's. Each of these three functionals has its own lattice, which is held. Forces were brought under 0.025 eV/Å. The charges from −2 to +2 were tried. The screened hybrid is a single point on HSE06's structure. It is r²SCAN with a share of exact exchange that follows the sheet's calculated screening, from 6% at short range to 100% at long range. Spin–orbit coupling is only in the values that name it, which are single points with any moment along the normal. Each listed charge's lowest state in the main cell was tested by our DFT code's search for lower electronic states. A charged cell is corrected to a lone defect by our own form of the dielectric-slab correction (after Komsa and others, Phys. Rev. X 4, 031044), with r²SCAN+rVV10's static polarisabilities and the far atoms' potentials.", "lab_check_and_known_error": "This kind missed its lab check for levels, sites and ionisation energies, and passed it for the type of doping. The levels were measured by tunnelling in Mo and W dichalcogenides on substrates, while these sheets are free, and are themselves uncertain by 0.1 to 0.35 eV. With spin–orbit shifts added, HSE06's one-electron levels missed 21 measured depths by 0.30 eV on average (14% of the gap, against a mark of 10%), mostly by being shallower, and ordered 87% of clearly different pairs rightly. Its charge transition levels missed 12 by 0.29 eV (15%), the screened hybrid's by 0.27 (14%), and both ordered only 55% rightly. HSE06 had the measured type of doping in 24 of 26 cases, and the site, shape or spin in 10 of 14, some of them measured on thicker crystals, and two hosts' ionisation energies missed by 3% on average. Before doubtful measurements were set aside those were 25 of 29, 10 of 15 and, for three hosts, 6%. No formation energy was checked against a measurement. In r²SCAN+rVV10, and mostly in Mo and W dichalcogenides, a cell about twice as large moved formation energies and levels by 0.02 eV on average (under 1% of the mean energy or gap), though a shallow carrier's can move by 0.2. In that functional VASP repeated 49 formation energies to 0.02 eV on average (0.7% of their mean size), and 99 levels to under 0.01 eV (0.3% of the gap). In 59 cases from across this kind, a search with three times the starts found an HSE06 state that was over 0.1 eV lower (4% of a typical gap) at 10 of 195 charges, by up to 0.85 eV, though at none in a Mo or W dichalcogenide.", "definitions": "A defect counts as named while its guests stay near their sites and no other atom leaves its own by most of a bond. Other defects of the same atoms, such as swaps, weren't searched in full. Charge transition levels are thermodynamic, between the lowest shapes and spins found at each charge, and include the weakly screened energy of charging a sheet in vacuum. Of the band gaps, only the screened hybrid's and G₀W₀'s have that energy too, so a level just beyond another method's edge (a negative depth) can be inside a free sheet's gap. The screened hybrid's depths can be a few tenths of an eV too large, as its gap is mostly wider than G₀W₀'s and lacks spin–orbit coupling. A substrate or a dielectric would narrow the gap, and make donors and acceptors shallower. A carrier spreads over the cell if its mean weight on the outer half of the atoms is over 60% of that on all. A charge that is only such a carrier isn't counted, and a method that doesn't hold a charge has no value for its levels. A defect that is positive at mid-gap acts as a donor, and one that is negative as an acceptor, while a neutral one may still be a deep trap. There two charges are given where a level lies within 0.1 eV, and a neutral defect's spread carrier counts as given up. The screening length is 2π times the in-plane polarisability. One-electron levels are Kohn–Sham eigenvalues above that method's valence band, aligned by the far atoms with no charge correction. They're among the ten bands on either side of the last filled one, less those that spread over the cell. Without spin or spin–orbit coupling each holds two electrons. HSE06's solid reservoirs have r²SCAN+rVV10's cells, which are scaled to its own minimum unless they hold layers, chains or molecules. In a limit that is rich in one of the host's elements, the monolayer sets the other's, and no further compound is considered. A method in which the monolayer is unstable against its elements has no such limits. Heights count from the bent sheet, and nearest atoms are in Å from the defect's middle, with z along the normal. Moments are Hirshfeld's. A small v is a vacancy.", "notes": ["HSE06 suits metals poorly, so its formation energies that rest on metallic Pt are less sure, though the levels don't rest on that. In HSE06, r²SCAN+rVV10 and rev-vdW-DF2 that metal has a cohesion of about 4.9, 6.1 and 5.9 eV an atom.", "At the charge +2, HSE06 didn't hold a further hole at the defect.", "In HSE06 the level to the charge -2 lies well inside the conduction band, and isn't listed.", "In HSE06 the charge -1 is stable over less than 0.15 eV, which is within the method's error."], "host_values": {"lattice_constants_Å": {"HSE06": [3.692], "r²SCAN+rVV10": [3.684], "rev-vdW-DF2": [3.719]}, "bonds_in_HSE06_Å": {"Pt–Se": [2.5]}, "band_gap_eV": {"HSE06": 1.98, "screened hybrid": 2.47, "r²SCAN+rVV10": 1.57, "rev-vdW-DF2": 1.3, "r²SCAN+rVV10 with spin–orbit coupling": 1.4, "G₀W₀ from r²SCAN, on HSE06's structure": 2.35}, "valence_band_from_the_vacuum_eV": {"HSE06": -6.13, "screened hybrid": -6.44, "r²SCAN+rVV10": -5.95, "rev-vdW-DF2": -5.86, "r²SCAN+rVV10 with spin–orbit coupling": -5.75}, "static_screening_length_in_r²SCAN+rVV10_Å": 45.9, "formation_energy_eV_per_formula_unit": {"HSE06": -1.55, "r²SCAN+rVV10": -1.06, "rev-vdW-DF2": -0.88}}, "formation_energy_when_neutral_eV": {"from fcc Au, H₂ gas and fcc Pt": {"HSE06": 1.98, "r²SCAN+rVV10": 1.7, "rev-vdW-DF2": 1.55}, "on the two limits": "They are lower bounds, since a guest's own compounds with the host's elements may form first, which can raise them by several eV.", "Pt-rich, with Au from fcc Au and H from H₂ gas": {"HSE06": 1.98, "r²SCAN+rVV10": 1.7, "rev-vdW-DF2": 1.55}, "Se-rich, with Au from fcc Au and H from H₂ gas": {"HSE06": 0.43, "r²SCAN+rVV10": 0.63, "rev-vdW-DF2": 0.68}}, "energy_to_part_it_into_its_two_neutral_defects_eV": {"HSE06": 1.31, "r²SCAN+rVV10": 1.17, "rev-vdW-DF2": 1.11}, "charge_with_the_Fermi_level_at_mid_gap": {"HSE06": "0", "screened hybrid": "0", "r²SCAN+rVV10": "0", "rev-vdW-DF2": "0"}, "charges_stable_within_the_gap": {"HSE06": [1, 0, -1], "screened hybrid": [1, 0, -1]}, "charge_transition_levels": [{"transition": "(+1/0)", "from_the_vacuum_eV": {"HSE06": -5.85, "screened hybrid": -5.84, "r²SCAN+rVV10": -5.81, "rev-vdW-DF2": -5.81, "r²SCAN+rVV10 with spin–orbit coupling": -5.78}, "above_the_valence_band_eV": {"HSE06": 0.28, "screened hybrid": 0.61, "r²SCAN+rVV10": 0.14, "rev-vdW-DF2": 0.05, "r²SCAN+rVV10 with spin–orbit coupling": -0.03}, "below_the_conduction_band_eV": {"HSE06": 1.7, "screened hybrid": 1.87, "r²SCAN+rVV10": 1.43, "rev-vdW-DF2": 1.26, "r²SCAN+rVV10 with spin–orbit coupling": 1.42}}, {"transition": "(0/-1)", "caution": "Some of these results are doubtful; see the notes after them.", "from_the_vacuum_eV": {"HSE06": -4.18, "screened hybrid": -4.23, "r²SCAN+rVV10": -4.26, "rev-vdW-DF2": -4.37, "r²SCAN+rVV10 with spin–orbit coupling": -4.23}, "above_the_valence_band_eV": {"HSE06": 1.95, "screened hybrid": 2.21, "r²SCAN+rVV10": 1.69, "rev-vdW-DF2": 1.5, "r²SCAN+rVV10 with spin–orbit coupling": 1.52}, "below_the_conduction_band_eV": {"HSE06": 0.03, "screened hybrid": 0.26, "r²SCAN+rVV10": -0.12, "rev-vdW-DF2": -0.19, "r²SCAN+rVV10 with spin–orbit coupling": -0.12}, "notes_on_the_results": {"caution": ["The defect overlaps its images, so this value depends on the cell's size. In r²SCAN+rVV10 it moves by +0.12 eV from Γ to the zone's boundary."]}}], "agreement_of_the_methods": "HSE06, r²SCAN+rVV10 and rev-vdW-DF2 agree on the sign of the formation energy from the elements, and span 0.43 eV, or 22% of the largest. HSE06, screened hybrid, r²SCAN+rVV10 and rev-vdW-DF2 agree on its charge at mid-gap. From the vacuum, the 4 functionals' (+1/0) levels span 0.04 eV, or 2% of HSE06's gap. From the vacuum, the 4 functionals' (0/-1) levels span 0.19 eV, or 10% of HSE06's gap.", "states": [{"charge": 1, "method": "HSE06", "net_spin_μB": 1, "structure": "One Au lies 0.06 Å along the normal and 0.06 Å sideways from a site of Pt, with 5 Se at 2.49 (×4) and 2.90 Å. From it, that site's other neighbours are 1 Se at 3.09 Å. One H lies 1.18 Å beyond the sheet's outer plane of atoms, leaning from its nearest atom, with 1 Se at 1.48 Å. The sheet bends by 0.2 Å across the cell. The Au and the H are 4.57 Å apart.", "largest_moments_μB": ["Se 0.59", "Au 0.08"], "Bader_charges_e": ["Au +0.14", "H -0.06"], "one_electron_levels_in_the_gap_eV": {"HSE06": ["1.72: up, empty, 68% on Se, 17% on Pt, 16% on Au", "0.80: down, empty, 78% on Se, 12% on Pt, 9% on Au", "1.74: down, empty, 67% on Se, 17% on Pt, 15% on Au"], "r²SCAN+rVV10 with spin–orbit coupling": ["0.27: empty", "1.11 (×2): empty"]}, "charge_correction_eV": 0.76, "nearest_atoms": ["Au 1.62 0.94 -0.01", "H -1.62 -0.94 2.61", "Se -0.58 -0.34 1.74", "Se -0.34 1.92 -1.19", "Se 1.49 -1.25 -1.19", "Se 1.64 3.06 1.28", "Se 3.48 -0.11 1.28", "Se -2.17 -3.43 1.42", "Se -4.05 -0.16 1.42", "Se 3.75 2.16 -1.57", "Pt -0.32 -2.31 0.19", "Pt -2.16 0.88 0.19", "Pt 5.30 0.94 -0.09", "Pt 3.46 4.12 -0.09", "Pt -0.27 4.10 0.04", "Pt 3.41 -2.29 0.04", "Pt -4.00 -2.31 0.11", "Se -2.14 -1.24 -1.14"], "next_states_found": [{"higher_by_eV": {"HSE06": 0.16}, "net_spin_μB": 1, "structure": "One Au lies 0.06 Å sideways from a site of Pt, with 5 Se at 2.48 (×2), 2.50 (×2) and 2.88 Å. From it, that site's other neighbours are 1 Se at 3.38 Å. One H lies 1.94 Å along the normal and 1.28 Å sideways from a site of Pt, with 1 Se at 1.48 Å. The sheet bends by 0.2 Å across the cell. The Au and the H are 2.42 Å apart."}]}, {"charge": 0, "method": "HSE06", "net_spin_μB": 0, "structure": "One Au lies 0.12 Å along the normal and 0.06 Å sideways from a site of Pt, with 5 Se at 2.49 (×4) and 2.94 Å. From it, that site's other neighbours are 1 Se at 3.09 Å. One H lies 1.15 Å beyond the sheet's outer plane of atoms, leaning from its nearest atom, with 1 Se at 1.49 Å. The sheet bends by 0.2 Å across the cell. The Au and the H are 4.57 Å apart.", "Bader_charges_e": ["Au +0.15", "H -0.08"], "one_electron_levels_in_the_gap_eV": {"HSE06": ["0.43: filled, 80% on Se, 12% on Pt, 8% on Au", "1.82: empty, 65% on Se, 22% on Pt, 13% on Au"], "r²SCAN+rVV10 with spin–orbit coupling": ["0.36 (×2): filled", "1.22 (×2): empty"]}, "nearest_atoms": ["Au 1.61 0.93 -0.10", "H -1.61 -0.93 2.55", "Se -0.57 -0.33 1.68", "Se 1.64 3.04 1.22", "Se 3.45 -0.10 1.22", "Se 1.47 -1.28 -1.23", "Se -0.37 1.91 -1.23", "Se -2.18 -3.42 1.41", "Se -4.06 -0.18 1.41", "Se 3.79 2.19 -1.62", "Pt -0.34 -2.32 0.16", "Pt -2.18 0.87 0.16", "Pt -0.29 4.09 0.01", "Pt 3.40 -2.29 0.01", "Pt 5.30 0.93 -0.09", "Pt 3.45 4.12 -0.09", "Pt -4.01 -2.32 0.10", "Se -2.16 -1.25 -1.16"], "next_states_found": [{"higher_by_eV": {"HSE06": 0.15}, "net_spin_μB": 0, "structure": "One Au lies 0.12 Å along the normal and 0.10 Å sideways from a site of Pt, with 5 Se at 2.49 (×4) and 2.90 Å. From it, that site's other neighbours are 1 Se at 3.39 Å. One H lies 1.60 Å along the normal and 1.23 Å sideways from a site of Pt, with 1 Se at 1.49 Å. The sheet bends by 0.2 Å across the cell. The Au and the H are 2.21 Å apart."}]}, {"charge": -1, "method": "HSE06", "net_spin_μB": 1, "structure": "One Au lies 0.18 Å along the normal and 0.08 Å sideways from a site of Pt, with 6 Se at 2.58 (×4), 2.84 and 3.05 Å. One H lies 1.10 Å beyond the sheet's outer plane of atoms, leaning from its nearest atom, with 1 Se at 1.49 Å. The Au and the H are 4.55 Å apart.", "largest_moments_μB": ["Au 0.22", "Se 0.14", "Se 0.14", "Se 0.12", "Se 0.12"], "Bader_charges_e": ["Au +0.13", "H -0.10"], "one_electron_levels_in_the_gap_eV": {"HSE06": ["0.57: up, filled, 76% on Se, 12% on Pt, 11% on Au", "1.33: up, filled, 69% on Se, 18% on Au, 13% on Pt", "0.05: down, filled, 87% on Se, 9% on Pt", "0.60: down, filled, 76% on Se, 12% on Au, 12% on Pt"], "r²SCAN+rVV10 with spin–orbit coupling": ["0.46 (×2): filled", "1.12: filled"]}, "charge_correction_eV": 0.71, "nearest_atoms": ["Au 1.60 0.92 -0.18", "H -1.60 -0.92 2.48", "Se -0.56 -0.32 1.59", "Se 1.57 3.08 1.24", "Se 3.45 -0.18 1.24", "Se 1.45 -1.39 -1.29", "Se -0.48 1.95 -1.29", "Se -2.22 -3.43 1.40", "Se -4.08 -0.21 1.40", "Se 3.72 2.15 -1.60", "Pt -0.37 -2.35 0.13", "Pt -2.22 0.86 0.13", "Pt 5.26 0.90 -0.08", "Pt 3.40 4.11 -0.08", "Pt -0.33 4.07 0.00", "Pt 3.36 -2.32 0.00", "Pt -4.05 -2.33 0.08", "Se -2.20 -1.27 -1.19"], "next_states_found": [{"higher_by_eV": {"HSE06": 0.09}, "net_spin_μB": 1, "structure": "One Au lies 0.16 Å along the normal and 0.18 Å sideways from a site of Pt, with 1 H at 1.93 Å and 5 Se at 2.59 (×4) and 2.73 Å. From it, that site's other neighbours are 1 Se at 3.35 Å. One H lies 1.21 Å along the normal and 1.14 Å sideways from a site of Pt, with 1 Se at 1.54 Å and 1 Au at 1.93 Å. The sheet bends by 0.2 Å across the cell. The Au and the H are 1.93 Å apart."}]}], "lowest_neutral_shapes_of_the_search": [{"method": "r²SCAN+rVV10, roughly, in the small cell", "above_the_lowest_eV": 0.0, "net_spin_μB": 0, "structure": "One Au lies 0.12 Å along the normal and 0.05 Å sideways from a site of Pt, with 6 Se at 2.49 (×3), 2.51, 2.92 and 3.03 Å. One H lies 1.14 Å beyond the sheet's outer plane of atoms, leaning from its nearest atom, with 1 Se at 1.49 Å. The Au and the H are 4.53 Å apart."}, {"method": "r²SCAN+rVV10, roughly, in the small cell", "above_the_lowest_eV": 0.06, "net_spin_μB": 0, "structure": "One Au lies 0.12 Å along the normal and 0.13 Å sideways from a site of Pt, with 1 H at 2.00 Å and 5 Se at 2.51 (×4) and 2.80 Å. From it, that site's other neighbours are 1 Se at 3.33 Å. One H lies 1.36 Å along the normal and 1.16 Å sideways from a site of Pt, with 1 Se at 1.52 Å and 1 Au at 2.00 Å. The Au and the H are 1.99 Å apart."}, {"method": "r²SCAN+rVV10, roughly, in the small cell", "above_the_lowest_eV": 1.19, "net_spin_μB": 0, "structure": "One Au lies 0.05 Å along the normal and 0.10 Å sideways from a site of Pt, with 5 Se at 2.44, 2.47, 2.51, 2.57 and 2.95 Å. From it, that site's other neighbours are 1 Se at 3.10 Å. One H lies 1.36 Å beyond the sheet's outer plane of atoms, in line with a site of Se along the normal, with 1 Se at 1.49 Å. The Au and the H are 3.39 Å apart."}], "run_times": ["r²SCAN+rVV10 single point in our DFT code (36 atoms): 16 s on 4 vCPUs (AMD EPYC).", "r²SCAN+rVV10 rough relaxations of the search, up to eight in turn, in our DFT code, 20 runs (37 atoms): 63 to 1,213 s each on 4 vCPUs (AMD EPYC 9755).", "relaxations with a learned potential, and not DFT (37 atoms): 3 s on one shared H100.", "r²SCAN+rVV10 single point in our DFT code, 6 runs (75 to 76 atoms): 33 to 156 s each on 16 vCPUs (AMD EPYC, AMD EPYC 9755, Intel Xeon 6975P-C).", "r²SCAN+rVV10 relaxation in our DFT code, 16 runs (76 atoms): 112 to 796 s each on 16 vCPUs (AMD EPYC 9755, Intel Xeon 6975P-C).", "HSE06 single point in our DFT code (75 atoms): 195 s on 16 vCPUs (AMD EPYC).", "HSE06 relaxation in our DFT code, 9 runs (76 atoms): 15 to 26 s each on one H100.", "HSE06 search for a lower electronic state in our DFT code, 5 runs (76 atoms): 37 to 54 s each on one H100.", "r²SCAN+rVV10 search for a lower electronic state in our DFT code, 6 runs (76 atoms): 312 to 354 s each on 16 vCPUs (AMD EPYC 9755, Intel Xeon 6975P-C).", "screened hybrid single point in our DFT code (75 atoms): 23 s on one H200.", "screened hybrid single point with a search for a lower electronic state in our DFT code, 4 runs (76 atoms): 54 to 90 s each on one H100.", "rev-vdW-DF2 single point in our DFT code (75 atoms): 33 s on 16 vCPUs (AMD EPYC).", "rev-vdW-DF2 relaxation with a search for a lower electronic state in our DFT code, 4 runs (76 atoms): 97 to 291 s each on 16 vCPUs (AMD EPYC 9755, Intel Xeon 6975P-C).", "r²SCAN+rVV10 spin–orbit single point in our DFT code (75 atoms): 12 s on one H100.", "r²SCAN+rVV10 spin–orbit single point with a search for a lower electronic state in our DFT code, 4 runs (76 atoms): 19 to 33 s each on one H100."]}